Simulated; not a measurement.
{"formula": "BaAl2Te4", "space_group": "I422", "property": "effective masses", "method": {"name": "r²SCAN+rVV10 without spin–orbit coupling or phonons, as the bare bands' conductivity masses, averaged over each edge's carriers at 300 K", "program": "The DFT code and BoltzTraP2 26.3.1", "known_error": "In our tests against HSE06 with spin–orbit coupling, r²SCAN's mean masses were 8% off for the electrons of 12 semiconductors and 13% off for the holes of nine, which were mostly too light."}, "notes": ["A carrier's mass is the harmonic mean over directions.", "The distance to the next band is the least at one k-point, among the states within 0.1 eV of the edge.", "Spin–orbit coupling on its heavy atoms can change the masses markedly.", "Coordinates of k are in the reciprocal axes of the conventional cell.", "The remaining notes are on the crystal's structure and ground state.", "The crystal lies 9 meV per atom above another structure of this formula, a measured one (COD 1536649) in space group P4/nbm.", "The gap in r²SCAN+rVV10 is typically 20 to 30% too narrow, by our tests.", "With spin–orbit coupling a gap in r²SCAN+rVV10 is usually too narrow, so it needn't be nearer the real one than the gap without."], "structure": {"cell": {"a": 8.564, "c": 6.699}, "sites": [["Ba", "2a", 0, 0, 0], ["Al", "4c", 0, 0.5, 0], ["Te", "8j", 0.1676, 0.6676, 0.25]], "relaxed_in": "r²SCAN+rVV10", "starting_structure": "a calculated one from the Materials Project"}, "values": {"electron_mass_mₑ": 0.33, "electron_masses_by_direction_mₑ": {"in the ab plane": 0.34, "along c": 0.3}, "electron_density_of_states_mass_mₑ": 0.32, "effective_density_of_conduction_states_at_300_K_per_cm3": 4.5e+18, "conduction_bottom_at": "zone-boundary point k = (1, 0, 0)", "distance_to_the_next_conduction_band_eV": 1.25, "hole_mass_mₑ": 0.7, "hole_masses_by_direction_mₑ": {"in the ab plane": 1.0, "along c": 0.43}, "hole_density_of_states_mass_mₑ": 1.0, "effective_density_of_valence_states_at_300_K_per_cm3": 2.6e+19, "valence_top_at": "Γ", "distance_to_the_next_valence_band_eV": 0.0}, "ground_state": {"method": "r²SCAN+rVV10", "program": "dft", "energy_above_hull_meV_per_atom": 9, "magnetic_order": "none"}, "run_times": {"this_property": ["r²SCAN+rVV10 single point with band energies (7 atoms, 45 k-points, bands at 30 k-points): 11 s on 4 vCPUs (AMD EPYC).", "r²SCAN+rVV10 single point with band energies, 5 runs (7 atoms, 45 k-points): from 9 s (bands at 137 k-points) to 16 s (bands at 320 k-points) on 16 vCPUs (AMD EPYC), summing to 65 s.", "BoltzTraP2, band interpolation and Boltzmann transport (7 atoms, 4 bands, 543 irreducible k-points): 9 s on 4 vCPUs (AMD EPYC).", "Together these used 19 vCPU-minutes."]}}